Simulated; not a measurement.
{"formula": "Ac3MnRe2N8", "space_group": "P-3m1", "property": "plasma frequency and Fermi velocity", "method": {"name": "r²SCAN", "program": "The DFT code and BoltzTraP2 26.3.1", "known_error": "In our tests on 28 metals, its plasma frequencies missed the measured ones by 13% in the median and were mostly too high, most of all in the magnets Fe and FeSn, at 1.7 and 2.6 times the measured."}, "notes": ["BoltzTraP2 interpolated the bands from 131 irreducible k-points. The sums over the Fermi surface are at 300 K, without spin–orbit coupling. The plasma frequency is Drude's, unscreened. All electrons are taken to have one mean free path λ, which isn't calculated. Correlations that make electrons heavier are left out.", "These are the figures of the magnetic order that is given, and can change much with that order.", "The remaining notes are on the crystal's structure and ground state.", "r²SCAN can give a metal moments that are too large, or that the real one lacks, and can choose the wrong order."], "caution": "The crystal's structure or ground state is in some doubt; see the notes after the results.", "structure": {"cell": {"a": 5.754, "c": 7.524}, "sites": [["Mn", "1a", 0, 0, 0], ["Ac", "1b", 0, 0, 0.5], ["Ac", "2d", "1/3", "2/3", 0.15], ["Re", "2d", "1/3", "2/3", 0.7088], ["N", "2d", "1/3", "2/3", 0.4697], ["N", "6i", 0.1658, 0.8342, 0.8079]], "relaxed_in": "r²SCAN", "starting_structure": "a calculated one from the Alexandria database"}, "values": {"plasma_frequency_eV": 1.47, "rms_fermi_velocity_1e5_m_per_s": 2.68, "resistivity_times_mean_free_path_1e-16_ohm_m2": 65.0, "lowest_plasma_frequency_eV": 1.4, "highest_plasma_frequency_eV": 1.61, "resistivity_times_mean_free_path_along_best_axis_1e-16_ohm_m2": 54.0, "resistivity_times_mean_free_path_along_worst_axis_1e-16_ohm_m2": 72.3, "spin_polarisation_of_current_percent": -100}, "ground_state": {"method": "r²SCAN", "program": "dft", "energy_above_hull_meV_per_atom": 1, "magnetic_order": "ferromagnetic"}, "notes_on_the_results": {"notes": ["The plasma frequency is 1.40 eV in the ab plane and 1.61 along c, with a root mean square of 1.47.", "The resistivity times λ is 72.3 × 10⁻¹⁶ Ω m² in the ab plane and 54.0 along c, with a harmonic mean of 65.0.", "The mean plasma frequency is 0.00 eV for the majority spin and 1.47 eV for the minority spin, which add in squares. In these sums the two spins have 0.00 and 0.18 states per eV and atom. With one relaxation time, the current's spin polarisation is 100%, in favour of the minority spin.", "The remaining notes are on the crystal's structure and ground state.", "The Mn ions lie on a symmetry axis and, by a rough count from the net moment, may have their d level partly filled. Uniform strains that split it led to no clearly lower state, but no run started from a Jahn–Teller distortion that alternates from ion to ion. So r²SCAN could have missed a gap that needs such a distortion, or an order of the orbitals or charges.", "The ground state's Fermi level lies about 0.5 eV above a gap of about 0.7 eV, with 1 electron between them for every 14 atoms."]}, "run_times": {"this_property": ["r²SCAN single point with band energies, 3 runs (14 atoms, 525 k-points, spin-polarised): from 60 s (bands at 50 k-points) to 1.9 min (bands at 320 k-points) on 16 vCPUs (Intel Xeon), summing to 4.1 min.", "BoltzTraP2, band interpolation and Boltzmann transport, 2 runs (14 atoms, 7 bands): 3 s (50 irreducible k-points) and 3 s (131 irreducible k-points) on 4 vCPUs (AMD EPYC).", "Together these used 66 vCPU-minutes."]}}